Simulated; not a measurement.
{"formula": "Cu2Au3Ga", "space_group": "Cmmm", "property": "plasma frequency and Fermi velocity", "method": {"name": "r²SCAN", "program": "The DFT code and BoltzTraP2 26.3.1", "known_error": "In our tests on 28 metals, its plasma frequencies missed the measured ones by 13% in the median and were mostly too high, most of all in the magnets Fe and FeSn, at 1.7 and 2.6 times the measured."}, "notes": ["BoltzTraP2 interpolated the bands from 3381 irreducible k-points. The sums over the Fermi surface are at 300 K, without spin–orbit coupling. The plasma frequency is Drude's, unscreened. All electrons are taken to have one mean free path λ, which isn't calculated. Correlations that make electrons heavier are left out."], "values": {"plasma_frequency_eV": 7.82, "rms_fermi_velocity_1e5_m_per_s": 11.1, "resistivity_times_mean_free_path_1e-16_ohm_m2": 9.13, "lowest_plasma_frequency_eV": 7.72, "highest_plasma_frequency_eV": 7.92, "resistivity_times_mean_free_path_along_best_axis_1e-16_ohm_m2": 8.94, "resistivity_times_mean_free_path_along_worst_axis_1e-16_ohm_m2": 9.36}, "structure": {"cell": {"a": 4.34, "b": 13.092, "c": 6.396}, "sites": [["Cu", "2a", 0, 0, 0], ["Cu", "2d", 0, 0, 0.5], ["Cu", "4i", 0, 0.3315, 0], ["Au", "4l", 0, 0.5, 0.2373], ["Au", "8n", 0, 0.167, 0.2482], ["Ga", "4j", 0, 0.3428, 0.5]], "relaxed_in": "r²SCAN", "starting_structure": "a calculated one from the Alexandria database"}, "ground_state": {"method": "r²SCAN", "program": "dft", "energy_above_hull_meV_per_atom": 43, "magnetic_order": "none"}, "notes_on_the_results": {"notes": ["The plasma frequency is 7.92 eV along c, 7.82 along a and 7.72 along b, with a root mean square of 7.82. On their own k-mesh, these sums have 0.29 states per eV and atom at the Fermi level.", "The resistivity times λ is 8.94 × 10⁻¹⁶ Ω m² along a, 9.09 along c and 9.36 along b, with a harmonic mean of 9.13."]}, "run_times": {"this_property": ["r²SCAN single point with band energies, 14 runs (12 atoms, 240 k-points): from 14 s (bands at 192 k-points) to 30 s (bands at 641 k-points) on 16 vCPUs, summing to 5.7 min.", "BoltzTraP2, band interpolation and Boltzmann transport, 4 runs (12 atoms, 8 bands): from 16 s (88 irreducible k-points) to 30 s (1,283 irreducible k-points) on 4 vCPUs (AMD EPYC), summing to 91 s.", "BoltzTraP2, band interpolation and Boltzmann transport (12 atoms, 8 bands, 3,381 irreducible k-points): 2.1 min on 32 vCPUs (AMD EPYC).", "Together these used 2.7 vCPU-hours."]}}